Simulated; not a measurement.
{"formula": "RbCeTe2", "space_group": "R-3m", "property": "relaxed structure and formation energy", "method": {"name": "r²SCAN+rVV10", "program": "dft", "known_error": "On compounds with a large volume per atom in our tests, it missed measured formation enthalpies by 0.06 eV per atom and volumes by 1.7% on average."}, "notes": ["A learned potential took the relaxation's first steps, and DFT finished it. No distortion of lower symmetry was looked for, except any that an order of spins or orbitals brings, so the crystal may be unstable against one.", "The values with spin–orbit coupling rest on a further run, with no atom moved and the spins started along c. All the others leave it out.", "The hull is built from a list of measured and predicted phases of these elements, in the same method. Most of those were relaxed by a learned potential and then loosely by DFT, which in a few left the potential's cell as it was.", "The formation energy is relative to bcc Rb, fcc Ce and trigonal Te.", "r²SCAN leaves the 4f electron of trivalent Ce at the Fermi level, which can make an insulator a metal. A partly filled 4f shell has several states in r²SCAN, and a calculation can end in one that is up to 0.1 eV per atom above the lowest.", "Its gap is called direct or indirect in the zone of the magnetic cell, which is twice as large as the crystal's primitive cell and folds its bands.", "r²SCAN+rVV10 can choose the wrong magnetic order, or give one to a crystal that really has none.", "The moment on Ce is the spin alone, without the orbital moment, which opposes the spin and is usually larger."], "caution": "Some of these results are doubtful; see the notes after them.", "structure": {"cell": {"a": 4.672, "c": 25.226}, "sites": [["Rb", "3a", 0, 0, 0], ["Ce", "3b", 0, 0, 0.5], ["Te", "6c", 0, 0, 0.236]], "relaxed_in": "r²SCAN+rVV10", "before_relaxation": {"source": "a measured one from the Crystallography Open Database", "space_group": "R-3m", "cell": {"a": 4.652, "c": 25.336}, "sites": [["Rb", "3a", 0, 0, 0], ["Ce", "3b", 0, 0, 0.5], ["Te", "6c", 0, 0, 0.236]]}}, "values": {"formation_energy_eV_per_atom": -1.665, "energy_above_hull_meV_per_atom": 0, "cohesive_energy_eV_per_atom": 4.21, "band_gap_eV": 1.01, "gap_is_direct": true, "least_direct_gap_eV": 1.01, "density_g_per_cm3": 5.02, "volume_Å3_per_atom": 39.74, "magnetic_order": "antiferromagnetic", "kind_of_order_is_decided_in_this_method": true, "net_moment_μB_per_formula_unit": 0.0, "formation_energy_with_spin_orbit_eV_per_atom": -1.657, "band_gap_with_spin_orbit_eV": 0.93, "dimensions_of_bonding": 3, "is_polar": false, "nearest_neighbours_Å": {"Ce–Te": 3.21, "Rb–Te": 3.65}, "neighbours": {"Rb": "6 Te at 3.65 Å [RbTe₆ octahedron, angles 80 to 100°]", "Ce": "6 Te at 3.21 Å [CeTe₆ octahedron, angles 87 to 93°]", "Te": "3 Ce at 3.21 Å and 3 Rb at 3.65 Å"}, "lowest_mixture_of_other_formulas": [{"formula": "Ce2Te3", "space_group": "Pnma", "share_of_atoms": 0.625, "formation_energy_eV_per_atom": -1.74, "structure_is_from": "the Materials Project"}, {"formula": "Rb2Te", "space_group": "Pnma", "share_of_atoms": 0.375, "formation_energy_eV_per_atom": -1.198, "structure_is_from": "the Materials Project"}], "energy_above_that_mixture_meV_per_atom": -128}, "measured": ["Measured at an unlisted temperature: a = 4.652 Å and c = 25.336 Å (Stöwe et al., Zeitschrift für anorganische und allgemeine Chemie 629, 1925, 2003; COD 1533762). The relaxed volume is 0.4% larger. In the measured cell, the relaxed fractional coordinates put every atom within 0.01 Å of its measured place.", "Measured: volume 39.57 Å³/atom (diffraction)."], "notes_on_the_results": {"notes": ["Through its 6 Te, Ce shares edges with 6 Ce. That count leaves out Rb.", "Another structure of this formula, one built by analogy with a form of RbYTe₂, in space group P6_3/mmc, lies 4 meV per atom above the crystal, which counts as a tie, and has nearly the same volume.", "The relaxed crystal is itself among the listed phases, one from the Materials Project, and the Materials Project or the COD lists a sample in its space group.", "Beside the open 4f shell of trivalent Ce, the gap in r²SCAN+rVV10 usually opens at the 4f levels, and one of this size was typically a third of HSE06's in our tests."]}, "run_times": {"relaxation_and_ground_state": ["r²SCAN+rVV10 single point, 10 runs: from 20 s (4 atoms, 338 k-points, light settings) to 5.8 min (4 atoms, 256 k-points, spin-polarised) on 4 vCPUs (AMD EPYC), summing to 12 min.", "r²SCAN+rVV10 single point, 4 runs (8 atoms, spin-polarised, light settings): from 15 s (100 k-points) to 22 s (196 k-points) on 16 vCPUs (AMD EPYC), summing to 78 s.", "r²SCAN+rVV10 relaxation, 5 runs (spin-polarised): from 49 s (4 atoms, 1,372 k-points, 2 steps) to 87 s (4 atoms, 120 k-points, 9 steps) on 16 vCPUs (AMD EPYC), summing to 5.1 min.", "r²SCAN+rVV10 single point with band energies, 2 runs (8 atoms, 128 k-points, spin-polarised): 36 s (bands at 25 k-points) and 49 s (bands at 85 k-points) on 16 vCPUs (AMD EPYC).", "r²SCAN+rVV10 single point with band energies (8 atoms, 25 k-points, bands at 10 k-points, spin-polarised): 59 s on 4 vCPUs (AMD EPYC).", "r²SCAN+rVV10+SOC single point with band energies (8 atoms, 25 k-points, bands at 10 k-points): 79 s on 16 vCPUs (AMD EPYC).", "Together these used 3.3 vCPU-hours."]}}